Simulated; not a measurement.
{"formula": "Fe6O7F5", "space_group": "C2", "property": "orbital make-up of the electronic states", "method": {"name": "r²SCAN+U (U = 2.5 eV on Fe), with Löwdin's projections of the states", "program": "our DFT code", "known_error": "In our tests on eleven compounds of Cr to Ni, VASP's U, which acts on other orbitals than our DFT code's, gave the d states 1 to 9 points more of the valence edge, in one made the lowest empty state another band's, and moved the d states' centre up by up to 0.4 eV and the anion's p down by up to 0.6 in the five where those were compared, while another choice of orbitals often changes a share by 10 to 60% of itself."}, "notes": ["Our DFT code projects the states on free atoms' orbitals, made orthogonal by Löwdin's method, and our own script averages over energy, so counts and shares are approximate.", "A shell's centre is the mean energy of the middle 80% of its filled states, over all its element's atoms, and its marks are the means around their 10% and 90% points. Its count includes its share of the bonds, so a formally empty shell has one too.", "What a shell has below the lowest energy that is counted, as in the 2s bands of N, O and F, is left out, so its count can be short.", "Energies are from the valence-band top, and states are counted down to −12 eV. A shell may have gaps between its marks, so its centre is a mean and needn't be a level. Weight in a distant band can pull a mark far out, and the centre too.", "The U lowers the filled states of the shell that it acts on and raises the empty ones, so these figures depend on its size.", "The shares of the highest filled and the lowest empty state are means over any states that are degenerate with them. Those within 0.3 eV can differ, since a flatter band nearby can outweigh that state.", "The rest of the states lies in shells that aren't named, such as most elements' outer s, or in no orbital, as between the atoms. Most metals' empty p shells aren't projected on, so their neighbours' counts and shares take in part of that weight.", "The remaining notes are on the crystal's structure and ground state.", "In our tests on oxides, the gap in r²SCAN with a U missed measured ones by 0.5 eV on average, and was about as often too wide as too narrow.", "r²SCAN+U can choose the wrong magnetic order, or give one to a crystal that really has none."], "caution": "The crystal's structure or ground state is in some doubt; see the notes after the results.", "values": {"filled_shells": {"Fe 3d": {"electrons_per_atom": 5.6, "centre_eV": -5.77, "lower_mark_eV": -7.4, "upper_mark_eV": -1.9}, "O 2p": {"electrons_per_atom": 5.1, "centre_eV": -2.68, "lower_mark_eV": -6.1, "upper_mark_eV": -0.8}, "F 2p": {"electrons_per_atom": 5.7, "centre_eV": -4.57, "lower_mark_eV": -6.8, "upper_mark_eV": -2.6}}, "shares_within_0.3_eV_of_the_valence_band_top_percent": {"O 2p": 68, "Fe 3d": 25, "F 2p": 4, "the rest": 3}, "shares_within_0.3_eV_of_the_conduction_band_bottom_percent": {"O 2p": 56, "Fe 3d": 38, "F 2p": 1, "the rest": 5}, "shares_of_the_highest_filled_state_percent": {"O 2p": 70, "Fe 3d": 23, "F 2p": 5, "the rest": 3}, "shares_of_the_lowest_empty_state_percent": {"O 2p": 54, "Fe 3d": 38, "F 2p": 1, "the rest": 7}, "other_spins_edge_below_the_valence_band_top_eV": 0.15, "other_spins_edge_above_the_conduction_band_bottom_eV": 1.21, "top_and_bottom_have_opposite_spins": true}, "structure": {"cell": {"a": 9.09, "b": 6.402, "c": 7.495, "beta": 115.72}, "sites": [["Fe", "2a", 0, 0, 0], ["Fe", "2b", 0, 0.0325, 0.5], ["Fe", "4c", 0.1599, 0.5352, 0.6804], ["Fe", "4c", 0.1893, 0.539, 0.1497], ["O", "2a", 0, 0.7109, 0], ["O", "4c", 0.1515, 0.228, 0.6583], ["O", "4c", 0.1524, 0.8397, 0.6598], ["O", "4c", 0.227, 0.0282, 0.0395], ["F", "2a", 0, 0.3232, 0], ["F", "4c", 0.074, 0.5312, 0.3737], ["F", "4c", 0.1082, 0.0323, 0.2992]], "relaxed_in": "r²SCAN+U (U = 2.5 eV on Fe)", "starting_structure": "a calculated one from the Materials Project"}, "ground_state": {"method": "r²SCAN+U", "program": "our DFT code", "energy_above_hull_meV_per_atom": 48, "magnetic_order": "ferrimagnetic"}, "notes_on_the_results": {"notes": ["The remaining notes are on the crystal's structure and ground state.", "The electrons with a U may settle in several states, and this is the lowest that a search found in this cell."]}, "run_times": {"this_property": ["Our DFT code, r²SCAN+U single point with density of states (18 atoms, 180 k-points, 968-point k-mesh for the density of states, spin-polarised): 3.6 min on 16 vCPUs (AMD EPYC)."]}}